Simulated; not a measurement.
{"material": "Al0.75Sc0.25N with Zn on 4.17% of the cation sites and Zr on 4.17% of the cation sites, stress-free", "series": ["Wurtzites with 2 Zn on cation sites and 2 Zr on cation sites, in a cell of 48 formula units, stress-free: the host changes", "Al0.75Sc0.25N with 2 X on cation sites and 2 Zr on cation sites, in a cell of 48 formula units, stress-free: the element X changes", "Al0.75Sc0.25N with 2 Zn on cation sites and 2 X on cation sites, in a cell of 48 formula units, stress-free: the element X changes", "Al0.75Sc0.25N with n Zn on cation sites and n Zr on cation sites, in a cell of 48 formula units, stress-free: the number n changes"], "method": "Plane-wave PAW DFT in our DFT code, with static nuclei, in a neutral periodic cell of 48 formula units, Al32Sc12Zr2Zn2N48. Structures were searched with the learned potential PET-MAD, which also proposed the steps, and relaxed on r²SCAN+rVV10's forces at the k-point (¼, ¼, ¼). Values in r²SCAN, PBEsol and LDA are each relaxed again in that functional, on its own lattice, and HSE06's are single points on the r²SCAN+rVV10 structures. Energies, gaps and charges are taken on four k-points that include Γ, after a search for lower electronic states, which also tries spin in the main method, and in the others if the gap is narrow. A gap is between the last filled and the first empty level there, a defect's included. The smooth cutoff is centred at 570 eV, or 510 eV in HSE06. The cell's size and c/a are free, and it keeps its hexagonal or cubic shape. The cations are in one fixed quasi-random arrangement. Coordinations are Hoppe's effective ones, with their weighted bond lengths. The layered structure is the wurtzite's own cell, relaxed with each column's mean buckling held at zero, so it needn't be a minimum. Rock salt and zinc blende have a quasi-random arrangement of their own. Two cells' levels are lined up by the mean electrostatic potential at their N atoms. There is no vibrational, surface or interface energy.", "known_errors": ["The checks against measurements give mean differences, for r²SCAN+rVV10 unless another method is named. Our marks were set beforehand. A value's is in brackets, and changes between compositions or stresses have to be within 50% of their size, with 80% going the right way.", "The lattice constant a, against AlScN and GaScN films: 0.8% off on 13 values (mark 1%); the changes are 31% off; 9 of 9 go the right way. This met our marks.", "The ratio c/a, against AlScN, AlBN, GaScN and ZnMgO films: 0.9% off on 20 values (mark 1.5%); the changes are 33% off; 12 of 12 go the right way. This met our marks.", "The HSE06 gap, against AlScN, AlBN, AlYN and ZnMgO films: 12% off on 13 values (mark 10%); the changes are 39% off; 7 of 8 go the right way. This missed our marks.", "The dopant's share past which rock salt is lower than wurtzite, against where it first appears in films: 33% off on 4 values (mark 25%). This missed our marks. It's 49% against 35 to 40% in AlScN, 37% against 58% in ZnMgO, and 19% against 30% in AlCrN.", "Other dopants weren't checked, nor the effects of vacancies or strain.", "VASP's r²SCAN+rVV10 differs by 1% on 7 energies (of 339 meV per formula unit on average).", "In undoped crystals, on 33 energies (of 350 meV per formula unit on average), the differences from the RPA are 3% for r²SCAN+rVV10, 5% for r²SCAN, 9% for PBEsol, 6% for LDA and 4% for HSE06.", "A doped cell's stress-free phases are searched twice, the second time harder. So a lower form may remain.", "Another quasi-random arrangement of the dopants changed 36 energies between phases by 5% on average, and 27 meV per formula unit at most."], "energy_over_the_wurtzite_phase_meV_per_formula_unit": {"layered hexagonal (held flat)": {"r²SCAN+rVV10": 96.5, "r²SCAN": 106.8, "PBEsol": 61.4, "LDA": 54.0, "HSE06": 93.3, "methods_agree_on_the_sign": "yes"}, "rock salt": {"r²SCAN+rVV10": 153.8, "r²SCAN": 199.4, "PBEsol": 76.5, "LDA": 57.1, "HSE06": 158.6, "methods_agree_on_the_sign": "yes"}, "zinc blende": {"r²SCAN+rVV10": 108.2, "r²SCAN": 107.1, "PBEsol": 101.2, "LDA": 104.7, "HSE06": 113.1, "methods_agree_on_the_sign": "yes"}}, "lowest_of_these": {"r²SCAN+rVV10": "wurtzite", "r²SCAN": "wurtzite", "PBEsol": "wurtzite", "LDA": "wurtzite", "HSE06": "wurtzite"}, "changes": {"from": "AlN with Sc on 25% of the cation sites, stress-free", "the layered hexagonal (held flat) phase's energy over the wurtzite phase's, in meV per formula unit": {"r²SCAN+rVV10": -15.1, "r²SCAN": -15.5, "PBEsol": -13.4, "LDA": -12.4, "HSE06": -16.4, "methods_agree_on_the_sign": "yes"}, "the rock salt phase's energy over the wurtzite phase's, in meV per formula unit": {"r²SCAN+rVV10": -3.9, "r²SCAN": -3.0, "PBEsol": 2.0, "LDA": 3.7, "HSE06": -1.7, "methods_agree_on_the_sign": "no"}, "the zinc blende phase's energy over the wurtzite phase's, in meV per formula unit": {"r²SCAN+rVV10": 8.4, "r²SCAN": 8.2, "PBEsol": 7.8, "LDA": 8.2, "HSE06": 9.4, "methods_agree_on_the_sign": "yes"}, "the wurtzite phase's gap, in eV": {"r²SCAN+rVV10": -0.85, "r²SCAN": -0.86, "PBEsol": -0.73, "LDA": -0.73, "HSE06": -0.89, "methods_agree_on_the_sign": "yes"}, "the wurtzite phase's last filled and first empty levels, in eV": {"HSE06": [0.49, -0.4]}}, "phases": {"wurtzite": {"search": "PET-MAD relaxed 51 starts, of which 51 kept this phase, and r²SCAN+rVV10 refined 2.", "r²SCAN+rVV10": {"a_A": 3.25, "c_A": 5.014, "c_over_a": 1.543, "mean_u": 0.3925, "least_and_most_buckling_of_a_column_A": [0.33, 0.63], "volume_per_cation_site_A3": 22.94, "by_element": {"Al": {"coordination": 4.0, "bond_A": 1.903, "bader_charge_e": 2.49}, "Zr": {"coordination": 4.0, "bond_A": 2.056, "bader_charge_e": 2.28}, "Sc": {"coordination": 4.0, "bond_A": 2.078, "bader_charge_e": 1.89}, "Zn": {"coordination": 3.9, "bond_A": 2.044, "bader_charge_e": 1.07}, "N": {"coordination": 3.8, "bond_A": 1.942, "bader_charge_e": -2.27}}}, "r²SCAN": {"a_A": 3.253, "c_A": 5.03}, "PBEsol": {"a_A": 3.256, "c_A": 5.0}, "LDA": {"a_A": 3.232, "c_A": 4.948}, "gap_eV": {"r²SCAN+rVV10": 3.08, "r²SCAN": 3.11, "PBEsol": 2.7, "LDA": 2.67, "HSE06": 3.92}}, "layered hexagonal (held flat)": {"r²SCAN+rVV10": {"a_A": 3.42, "c_A": 4.301, "c_over_a": 1.258, "mean_u": 0.5, "least_and_most_buckling_of_a_column_A": [0.0, 0.0], "volume_per_cation_site_A3": 21.78, "by_element": {"Al": {"coordination": 4.5, "bond_A": 1.969, "bader_charge_e": 2.51}, "Zr": {"coordination": 4.8, "bond_A": 2.089, "bader_charge_e": 2.32}, "Sc": {"coordination": 4.8, "bond_A": 2.111, "bader_charge_e": 1.88}, "Zn": {"coordination": 4.4, "bond_A": 2.098, "bader_charge_e": 1.1}, "N": {"coordination": 4.5, "bond_A": 2.007, "bader_charge_e": -2.29}}}, "r²SCAN": {"a_A": 3.424, "c_A": 4.308}, "PBEsol": {"a_A": 3.425, "c_A": 4.29}, "LDA": {"a_A": 3.399, "c_A": 4.25}, "gap_eV": {"r²SCAN+rVV10": 2.1, "r²SCAN": 2.12, "PBEsol": 1.71, "LDA": 1.66, "HSE06": 2.91}, "last_filled_and_first_empty_levels'_shifts_from_the_wurtzite_phase_eV": {"HSE06": [0.87, -0.14]}}, "rock salt": {"search": "PET-MAD relaxed 51 starts, of which 51 kept this phase, and r²SCAN+rVV10 refined 2.", "r²SCAN+rVV10": {"a_A": 4.211, "volume_per_cation_site_A3": 18.67, "by_element": {"Al": {"coordination": 5.9, "bond_A": 2.066, "bader_charge_e": 2.52}, "Sc": {"coordination": 5.9, "bond_A": 2.163, "bader_charge_e": 1.9}, "Zn": {"coordination": 5.8, "bond_A": 2.189, "bader_charge_e": 1.14}, "Zr": {"coordination": 5.9, "bond_A": 2.153, "bader_charge_e": 2.39}, "N": {"coordination": 5.8, "bond_A": 2.093, "bader_charge_e": -2.3}}}, "r²SCAN": {"a_A": 4.217}, "PBEsol": {"a_A": 4.211}, "LDA": {"a_A": 4.176}, "gap_eV": {"r²SCAN+rVV10": 1.8, "r²SCAN": 1.83, "PBEsol": 1.37, "LDA": 1.3, "HSE06": 2.66}, "last_filled_and_first_empty_levels'_shifts_from_the_wurtzite_phase_eV": {"HSE06": [0.75, -0.5]}}, "zinc blende": {"search": "PET-MAD relaxed 51 starts, of which 51 kept this phase, and r²SCAN+rVV10 refined 2.", "r²SCAN+rVV10": {"a_A": 4.524, "volume_per_cation_site_A3": 23.14, "by_element": {"Al": {"coordination": 4.0, "bond_A": 1.909, "bader_charge_e": 2.48}, "Sc": {"coordination": 4.0, "bond_A": 2.067, "bader_charge_e": 1.86}, "Zn": {"coordination": 4.0, "bond_A": 2.03, "bader_charge_e": 1.05}, "Zr": {"coordination": 4.0, "bond_A": 2.063, "bader_charge_e": 2.27}, "N": {"coordination": 3.8, "bond_A": 1.945, "bader_charge_e": -2.26}}}, "r²SCAN": {"a_A": 4.53}, "PBEsol": {"a_A": 4.526}, "LDA": {"a_A": 4.489}, "gap_eV": {"r²SCAN+rVV10": 2.66, "r²SCAN": 2.7, "PBEsol": 2.26, "LDA": 2.25, "HSE06": 3.38}, "last_filled_and_first_empty_levels'_shifts_from_the_wurtzite_phase_eV": {"HSE06": [0.14, -0.39]}}}, "r²SCAN+rVV10_structure_of_the_wurtzite_phase": {"cell_A": [[9.75, 0.0, 0.0], [0.0, 11.259, 0.0], [0.0, 0.0, 10.029]], "fractional_positions": {"Al": "0.9997 0.0014 0.0018; 0.1626 0.2475 0.0092; 0.9988 0.1612 0.2519; 0.1611 0.4103 0.2519; 0.9934 0.9992 0.5017; 0.1549 0.2485 0.4964; 0.9953 0.1575 0.7541; 0.9987 0.5004 0.0094; 0.1565 0.9203 0.2575; 0.9948 0.5037 0.4949; 0.1554 0.7538 0.5060; 0.9896 0.6740 0.7478; 0.1596 0.9194 0.7480; 0.3323 0.1720 0.2633; 0.5037 0.4078 0.2591; 0.5103 0.2482 0.5006; 0.3352 0.4977 0.0171; 0.5024 0.7510 0.9986; 0.5082 0.9215 0.2570; 0.5110 0.7536 0.5030; 0.5041 0.9148 0.7463; 0.8394 0.2429 0.0048; 0.6687 0.1606 0.2573; 0.6744 0.9971 0.5031; 0.8346 0.2433 0.4996; 0.6743 0.1585 0.7480; 0.8359 0.7508 0.9989; 0.8369 0.9194 0.2525; 0.6714 0.5054 0.4975; 0.8342 0.7516 0.5017; 0.6727 0.6788 0.7550; 0.8387 0.9155 0.7487", "Zr": "0.1632 0.4158 0.7523; 0.8304 0.4143 0.7471", "Sc": "0.1546 0.7507 0.9921; 0.3292 0.9987 0.0084; 0.5038 0.2520 0.0011; 0.3329 0.9937 0.4813; 0.3327 0.1600 0.7356; 0.5033 0.4197 0.7436; 0.3310 0.6768 0.2430; 0.3310 0.5004 0.4758; 0.3366 0.6755 0.7423; 0.6734 0.9937 0.9933; 0.8339 0.4117 0.2466; 0.6710 0.6714 0.2390", "Zn": "0.0001 0.6723 0.2541; 0.6640 0.5050 0.0017", "N": "0.9998 0.0028 0.1927; 0.1641 0.2453 0.1999; 0.9967 0.1620 0.4413; 0.1463 0.4096 0.4439; 0.9976 0.0006 0.6908; 0.1463 0.2439 0.6862; 0.0018 0.1659 0.9449; 0.1673 0.4163 0.9601; 0.0115 0.4984 0.1933; 0.1640 0.7681 0.1924; 0.9972 0.6665 0.4579; 0.1454 0.9122 0.4449; 0.9978 0.5127 0.6876; 0.1497 0.7575 0.7007; 0.9813 0.6533 0.9348; 0.1552 0.9267 0.9349; 0.3323 0.0045 0.2283; 0.5016 0.2438 0.2122; 0.3317 0.1829 0.4565; 0.5171 0.4110 0.4516; 0.3329 0.9820 0.6926; 0.5184 0.2417 0.6910; 0.3213 0.1729 0.9441; 0.4877 0.4234 0.9459; 0.3334 0.4845 0.2143; 0.5005 0.7696 0.1854; 0.3328 0.6871 0.4595; 0.5206 0.9121 0.4442; 0.3280 0.5005 0.6829; 0.5174 0.7572 0.6906; 0.3409 0.6589 0.9594; 0.4960 0.9082 0.9335; 0.6692 0.0014 0.2019; 0.8332 0.2325 0.1935; 0.6712 0.1617 0.4474; 0.8328 0.4128 0.4637; 0.6714 0.9966 0.6972; 0.8362 0.2348 0.6890; 0.6828 0.1699 0.9348; 0.8471 0.4060 0.9532; 0.6544 0.4921 0.2021; 0.8396 0.7660 0.1843; 0.6707 0.6680 0.4487; 0.8346 0.9162 0.4446; 0.6713 0.5198 0.6893; 0.8325 0.7559 0.6919; 0.6686 0.6796 0.9446; 0.8518 0.9105 0.9361"}}, "run_times": ["one phase's search with PET-MAD, and its r²SCAN+rVV10 relaxations in our DFT code, 6 runs (96 atoms): 102 to 301 s each on 8 vCPUs (AMD EPYC, AMD EPYC 9755, Intel Xeon).", "one route's r²SCAN+rVV10 relaxations and elastic bands in our DFT code, with starts and steps from PET-MAD (96 atoms): 756 s on 8 vCPUs (Intel Xeon 6975P-C).", "r²SCAN+rVV10 single points in our DFT code, with a search for lower electronic states and Bader charges (96 atoms): 987 s on 8 vCPUs (AMD EPYC 9755).", "the phases, bands and saddle relaxed again in r²SCAN, in our DFT code, with steps from PET-MAD (96 atoms): 639 s on 8 vCPUs (AMD EPYC 9755).", "r²SCAN single points in our DFT code, with a search for lower electronic states (96 atoms): 311 s on 8 vCPUs (AMD EPYC 9755).", "the phases, bands and saddle relaxed again in PBEsol, in our DFT code, with steps from PET-MAD (96 atoms): 471 s on 8 vCPUs (AMD EPYC 9755).", "PBEsol single points in our DFT code, with a search for lower electronic states (96 atoms): 91 s on 8 vCPUs (AMD EPYC 9755).", "the phases, bands and saddle relaxed again in LDA, in our DFT code, with steps from PET-MAD (96 atoms): 504 s on 8 vCPUs (AMD EPYC 9755).", "LDA single points in our DFT code, with a search for lower electronic states (96 atoms): 81 s on 8 vCPUs (AMD EPYC 9755).", "HSE06 single points in our DFT code, with a search for lower electronic states (96 atoms): 40 s on one H100."]}